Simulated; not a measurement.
{"formula": "La6Rh3C", "space_group": "P2_1/c", "property": "plasma frequency and Fermi velocity", "method": {"name": "r²SCAN", "program": "The DFT code and BoltzTraP2 26.3.1", "known_error": "In our tests on 28 metals, its plasma frequencies missed the measured ones by 13% in the median and were mostly too high, most of all in the magnets Fe and FeSn, at 1.7 and 2.6 times the measured."}, "notes": ["BoltzTraP2 interpolated the bands from 2124 irreducible k-points. The sums over the Fermi surface are at 300 K, without spin–orbit coupling. The plasma frequency is Drude's, unscreened. All electrons are taken to have one mean free path λ, which isn't calculated. Correlations that make electrons heavier are left out."], "structure": {"cell": {"a": 6.946, "b": 7.459, "c": 12.416, "beta": 123.35}, "sites": [["La", "4e", 0.127, 0.065, 0.263], ["La", "4e", 0.259, 0.6683, 0.0689], ["La", "4e", 0.4041, 0.1906, 0.072], ["Rh", "2a", 0, 0, 0], ["Rh", "4e", 0.2707, 0.0971, 0.7398], ["C", "2d", 0.5, 0, 0.5]], "relaxed_in": "r²SCAN", "starting_structure": "a calculated one from the Alexandria database"}, "values": {"plasma_frequency_eV": 1.95, "rms_fermi_velocity_1e5_m_per_s": 2.41, "resistivity_times_mean_free_path_1e-16_ohm_m2": 32.9, "lowest_plasma_frequency_eV": 1.75, "highest_plasma_frequency_eV": 2.23, "resistivity_times_mean_free_path_along_best_axis_1e-16_ohm_m2": 25.8, "resistivity_times_mean_free_path_along_worst_axis_1e-16_ohm_m2": 40.6}, "ground_state": {"method": "r²SCAN", "program": "dft", "energy_above_hull_meV_per_atom": 75, "magnetic_order": "none"}, "notes_on_the_results": {"notes": ["The plasma frequency is 2.23 eV at 9° from a, 1.84 along b and 1.75 at 9° from the normal to the ab plane, with a root mean square of 1.95. On their own k-mesh, these sums have 0.67 states per eV and atom at the Fermi level.", "The resistivity times λ is 25.8 × 10⁻¹⁶ Ω m² at 11° from a, 36.1 along b and 40.6 at 11° from the normal to the ab plane, with a harmonic mean of 32.9."]}, "run_times": {"this_property": ["r²SCAN single point with band energies, 12 runs (20 atoms, 90 k-points): from 39 s (bands at 48 k-points) to 2.8 min (bands at 708 k-points) on 16 vCPUs, summing to 23 min.", "BoltzTraP2, band interpolation and Boltzmann transport, 5 runs (20 atoms, 10 bands): from 3 s (48 irreducible k-points) to 29 s (2,124 irreducible k-points) on 4 vCPUs (AMD EPYC), summing to 46 s.", "Together these used 6.1 vCPU-hours."]}}